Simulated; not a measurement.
{"series": "Guests put into the same voids of amorphous W₅₀Si₂₀N₃₀, in which only the guest changes", "guest": "B", "host": "amorphous W₅₀Si₂₀N₃₀", "what": "One extra B atom, put in turn into each cell's roomiest void and the roomiest that lies 4.5 Å or more from that, and the lowest way that was found out of the place in which it comes to rest. That can be the site of a host atom, which it has pushed away. These are single hops, often uphill or with neighbours moving too, and not a path across the film.", "method": "Plane-wave PAW DFT in our DFT code, in neutral cells at the host's own lattice, with a Gaussian smearing of 0.1 eV and no vibrational terms. r²SCAN relaxed the atoms to about 0.025 eV/Å, and ran climbing-image elastic bands to 0.06, at the one k-point (¼, ¼, ¼) and without the program's default test that a top has only one unstable direction. Its energies are single points with a search for lower electronic states, on a shifted 2×2×2 mesh, with a smooth cutoff centred on 510 eV, and are extrapolated to no smearing. PBEsol and RPBE have the same structures, scaled to the host's volume in that functional, with no relaxation or search of their own, so a very low barrier can come out negative. They start from r²SCAN's state, or for a foreign guest from V to Ni afresh, with a moment on it.", "search": "The learned potential PET-MAD-S 1.6 let the guest fall, up to six times, to any lower state that it found within 2 Å or behind a barrier under 0.3 eV. It then pulled it in up to 16 directions until it rested in a well 2 Å or more away, and relaxed up to six of those paths. r²SCAN ran up to four of the lowest. From r²SCAN's start, another learned potential then made bands to up to 32 points around the guest, and r²SCAN ran up to three of the lowest. Where r²SCAN met a lower start, both searches proposed again from there, for up to six rounds in all. r²SCAN's lowest band from the last start that moves the guest 1.8 Å or more is given, with any that ends in a well preferred.", "definitions": "The solution energy is the cell's with the guest, less the host's and that of an atom of the guest's element. Where the host relaxed to a lower state once the guest was taken out, that state is the reference (host_settled_by_eV). The barrier is the path's top over its start, and the top over the element is the sum of those two. Any settling of the glass along the path counts in its top and end. An element's reference is its crystal, relaxed in each functional: α-rhombohedral B. A rate is (kT/h) exp(−barrier/kT), with that prefactor assumed, for a guest that is already at the start. It ignores the hop back, and so is no rate of diffusion. Neighbours lie within 0.45 Å of the sum of the two covalent radii. Charges and volumes are Bader's, and are null where the program warned of unstable basins at or beside the guest, and for Be, whose charges proved erratic. Moments are Hirshfeld's, and in a host that is otherwise no magnet a small one on the cell alone may be an artefact. atoms_near lists those within 3.6 Å of the guest, by their x, y and z from it in Å. band is at the one k-point, and gives each image's distance of the guest from its start in Å, and its energy in eV. Of the other bands, an unfinished one was usually stopped as too high, so its top is no saddle, and one to no well ends under 0.05 eV below its top. band's_warnings are the program's own codes. estimated_change_at_a_relaxed_volume_eV comes from the pressures and the bulk modulus, and isn't included in any value.", "lab_check": "This missed its check. It rests on three loose measurements of Cu's activation energy, with a mark of 25% on average. The last probably includes the energy of solution, and our mean top over the element is 58% under it. We found no value that we could use for amorphous Ta–N, Ta–Si–N, Ti–Si–N, W–N or a carbide. In 32 scored cases in metallic glasses the same barrier was on average 53% off, and too low in all. So these single hops' barriers and rates shouldn't be taken for those of long-range diffusion. No solution energy was checked.", "known_errors": "Sites differ, so in nitrides and carbides a case's mean solution energy has a standard error of about 0.24 eV (34% of its typical size), and its mean barrier one of 0.23 eV (18%). In other hosts those are 0.16 eV (26%) and 0.18 eV (16%). A missed path leaves a barrier too high, and a missed site leaves a solution energy too high and usually its barrier too low. A settling of the glass that no run exposed counts as binding, and leaves a solution energy too low. The later rounds of the search lowered the first round's top by over 0.1 eV in 161 of 791 voids. In 5% of hops the motion across the top is chiefly the host's, so the barrier of the guest's own step may differ. In 15 cases, a search twice as hard from another seed moved 90 solution energies by a mean of 0.24 eV (31% of their mean size): 22 down and 14 up by over 0.1 eV, and at worst by 2.0. It moved 88 barriers by a mean of 0.29 eV (22% of their mean size): 22 down and 24 up by over 0.1 eV, and at worst by 2.5. It moved those 15 cases' mean barriers by a mean of 0.16 eV (12% of their mean size). Going from the one k-point to the mesh moved 1309 barriers of voids and vacancies by a mean of 0.05 eV (5% of their mean size), and a 3×3×3 mesh then moved 16 voids' barriers by a mean of 0.02 eV (1% of their mean size). VASP's r²SCAN, on the same structures, differed from 23 barriers by a mean of 0.005 eV (0.5% of their mean size). The test of a top's order left 13 voids' barriers unchanged, 12 of them in metallic glasses. Three more, in trial cells of nitrides, gave no comparison, as the repeat found a lower start. No larger cell was tried.", "note": "These cells have only 0.4 to 0.9 N beside each Si, against 2.2 to 3.2 in our W–Si–N glasses with more N. So fast a quench may leave too few Si–N bonds, and the effect on these values is untested.", "the_host": {"cells": "3 periodic cells with no surface, chosen from four or five for a low energy and no strong Bragg peak, though so small a cell can be partly ordered or demixed. Learned potentials quenched them from the melt (NEP89, under 1 GPa, at about 8 and 30 K/ps; PET-MAD-S 1.6 at about 200 K/ps), with springs to keep hot anions from pairing. The learned PET-MAD-S 1.6 annealed each briefly and kept whichever of 340 or more local disturbances, swaps of unlike atoms among them, lowered it, and r²SCAN relaxed it to about zero stress. Such a glass can still settle further, and a deposited film can be more porous, less pure or crystalline.", "atoms_in_a_cell": {"N": 33, "Si": 22, "W": 55}, "in_r²SCAN_without_spin": {"density_g_cm3": 13.04, "one_cell's_rough_bulk_modulus_GPa": 250, "states_at_the_Fermi_level_per_eV_and_atom": 0.35, "mean_Bader_charges_e": {"N": -1.6, "Si": 0.22, "W": 0.87}}}, "over_the_voids": {"solution_energy_eV": {"count": 6, "mean": {"r²SCAN": 0.09, "PBEsol": -0.07, "RPBE": 0.17}, "r²SCAN's_range": [-0.82, 0.66], "r²SCAN's_standard_error": 0.22, "methods'_agreement_beyond_0.05_eV": {"on_each_member's_sign": {"agree": 4, "disagree": 1, "too_close_to_tell": 1}, "on_each_pair's_order": {"agree": 13, "disagree": 0, "too_close_to_tell": 2}}}, "barrier_eV": {"count": 6, "mean": {"r²SCAN": 1.02, "PBEsol": 0.97, "RPBE": 0.93}, "r²SCAN's_range": [0.7, 1.95], "r²SCAN's_standard_error": 0.19, "methods'_agreement_beyond_0.05_eV": {"on_each_member's_sign": {"agree": 6, "disagree": 0}, "on_each_pair's_order": {"agree": 11, "disagree": 2, "too_close_to_tell": 2}}}, "top_over_the_element_eV": {"count": 6, "mean": {"r²SCAN": 1.11, "PBEsol": 0.91, "RPBE": 1.1}, "r²SCAN's_range": [0.71, 1.52], "r²SCAN's_standard_error": 0.12, "methods'_agreement_beyond_0.05_eV": {"on_each_member's_sign": {"agree": 6, "disagree": 0}, "on_each_pair's_order": {"agree": 12, "disagree": 2, "too_close_to_tell": 1}}}}, "voids": [{"cell": 1, "doubts": ["Some of these results are doubtful; see the notes after them."], "solution_energy_eV": {"r²SCAN": -0.11, "PBEsol": -0.17, "RPBE": -0.09}, "barrier_eV": {"r²SCAN": 1.02, "PBEsol": 0.96, "RPBE": 0.98}, "top_over_the_element_eV": {"r²SCAN": 0.91, "PBEsol": 0.79, "RPBE": 0.88}, "end_over_start_eV": {"r²SCAN": 0.79, "PBEsol": 0.62, "RPBE": 0.64}, "log10_of_the_hop's_rate_per_s": {"100 °C": {"r²SCAN": -0.9, "PBEsol": -0.1, "RPBE": -0.3, "spread": 0.8}, "400 °C": {"r²SCAN": 5.5, "PBEsol": 5.9, "RPBE": 5.8, "spread": 0.4}}, "host_settled_by_eV": {"r²SCAN": 0.62}, "in_r²SCAN": {"start's_distance_from_the_void_Å": 2.1, "at_the_start": {"neighbours": {"Si": {"count": 2, "shortest_Å": 2.06, "mean_Å": 2.1}, "W": {"count": 5, "shortest_Å": 2.15, "mean_Å": 2.33}}, "charge_e": -1.31, "volume_Å³": 10.3, "moment_μB": 0.0, "atoms_near": "Si 1.14 -0.83 -1.50; Si 0.24 0.41 2.10; W 0.44 2.11 0.10; W -1.38 -1.60 -0.65; W -0.98 0.73 -2.02; W 2.28 -0.29 0.61; W -2.13 1.20 0.71; N -0.09 -2.76 0.41; Si -2.27 -1.32 1.72; N -0.68 2.66 -1.67; Si 2.10 1.86 -1.76; N -1.06 3.09 1.09; Si -0.45 -1.55 -3.08; N 2.65 -2.20 1.01"}, "host_atoms_displaced_over_1_Å_at_the_start": {"N": 1}, "rise_in_the_cell's_pressure_on_insertion_GPa": 0.89, "estimated_change_at_a_relaxed_volume_eV": {"solution_energy": -0.01, "barrier": 0.0}, "at_the_top": {"neighbours": {"N": {"count": 1, "shortest_Å": 1.96, "mean_Å": 1.96}, "Si": {"count": 2, "shortest_Å": 2.01, "mean_Å": 2.04}, "W": {"count": 3, "shortest_Å": 2.13, "mean_Å": 2.34}}, "charge_e": -1.01, "volume_Å³": 10.2, "moment_μB": 0.0, "atoms_near": "N -0.28 -1.93 -0.06; Si 0.80 0.47 -1.78; Si -0.06 1.13 1.72; W -1.66 -0.79 -1.07; W 2.10 0.40 0.31; W 0.12 2.72 -0.30; Si -2.55 -0.51 1.29; N 2.41 -1.55 0.58; N 0.50 -1.79 2.63; W -2.52 2.03 0.31; W -1.38 1.55 -2.51; W 1.01 -3.02 1.03; W -0.09 -2.90 -1.92; W 2.41 -2.17 -1.38; W 1.56 -0.23 3.17; Si -0.68 -0.72 -3.42"}, "moving_most_across_the_top": "the guest", "at_the_end": {"neighbours": {"N": {"count": 1, "shortest_Å": 1.41, "mean_Å": 1.41}, "Si": {"count": 1, "shortest_Å": 2.02, "mean_Å": 2.02}, "W": {"count": 4, "shortest_Å": 2.25, "mean_Å": 2.32}}, "charge_e": -0.02, "volume_Å³": 7.4, "moment_μB": 0.0}, "jump_Å": 2.1, "neighbours_left_behind": 4, "other_atoms_that_moved_over_1_Å": [], "band": [[0.0, 0.0], [0.3, 0.35], [0.9, 1.03], [1.4, 0.62], [1.5, 0.64], [1.7, 0.79], [2.1, 0.96]], "band's_warnings": ["neb_end_point"], "other_bands'_tops_eV": ["1.19", "1.34", "1.44", "1.32 (unfinished)", "1.75 (unfinished)"], "moved_with_spin": false, "rise_in_the_cell's_pressure_from_start_to_top_GPa": 0.07}, "notes_on_the_results": {"doubts": ["The host settled by 0.6 eV around this guest, so its cell is no longer quite the one that other guests met."]}}, {"cell": 1, "doubts": ["Some of these results are doubtful; see the notes after them."], "solution_energy_eV": {"r²SCAN": 0.23, "PBEsol": 0.03, "RPBE": 0.35}, "barrier_eV": {"r²SCAN": 0.83, "PBEsol": 0.88, "RPBE": 0.76}, "top_over_the_element_eV": {"r²SCAN": 1.06, "PBEsol": 0.91, "RPBE": 1.11}, "end_over_start_eV": {"r²SCAN": 0.68, "PBEsol": 0.67, "RPBE": 0.58}, "log10_of_the_hop's_rate_per_s": {"100 °C": {"r²SCAN": 1.7, "PBEsol": 1.0, "RPBE": 2.6, "spread": 1.6}, "400 °C": {"r²SCAN": 6.9, "PBEsol": 6.6, "RPBE": 7.4, "spread": 0.8}}, "host_settled_by_eV": {"r²SCAN": 0.62}, "in_r²SCAN": {"start's_distance_from_the_void_Å": 0.7, "at_the_start": {"neighbours": {"N": {"count": 2, "shortest_Å": 1.52, "mean_Å": 1.54}, "Si": {"count": 1, "shortest_Å": 2.17, "mean_Å": 2.17}, "W": {"count": 2, "shortest_Å": 2.24, "mean_Å": 2.31}}, "charge_e": 0.95, "volume_Å³": 5.7, "moment_μB": 0.0, "atoms_near": "N -0.50 1.16 -0.85; N 1.55 -0.05 -0.18; Si -0.08 0.30 2.15; W 1.06 1.92 0.50; W -1.12 -1.89 0.91; N 0.65 -2.37 -0.13; Si -1.87 2.15 -0.27; W -0.74 0.30 -2.80; Si -1.92 -1.62 -1.50; N -2.73 -0.58 1.04; W 2.45 -1.82 -0.84; W 3.10 0.05 1.24; W 2.83 0.86 -1.54; W 0.60 2.52 -2.21; N -1.63 0.88 2.92"}, "host_atoms_displaced_over_1_Å_at_the_start": {"N": 1}, "rise_in_the_cell's_pressure_on_insertion_GPa": 0.04, "estimated_change_at_a_relaxed_volume_eV": {"solution_energy": 0.0, "barrier": 0.0}, "at_the_top": {"neighbours": {"N": {"count": 1, "shortest_Å": 1.44, "mean_Å": 1.44}, "Si": {"count": 1, "shortest_Å": 2.2, "mean_Å": 2.2}, "W": {"count": 2, "shortest_Å": 2.26, "mean_Å": 2.26}}, "charge_e": 0.58, "volume_Å³": 6.9, "moment_μB": 0.0, "atoms_near": "N 0.01 -1.05 0.98; N 1.47 1.19 1.02; Si 1.09 0.31 -1.89; W -1.27 1.31 -1.33; W 2.13 -0.69 0.35; Si -2.48 -0.56 -0.15; N -0.86 2.51 0.24; W -0.71 -2.90 0.35; W -1.77 -1.10 2.31; N -0.54 -2.64 -1.61; W -0.85 -1.07 -2.94; W 0.43 2.76 1.83; W 1.49 -2.35 -2.08; W 0.86 -2.44 2.48"}, "moving_most_across_the_top": "the guest", "at_the_end": {"neighbours": {"N": {"count": 1, "shortest_Å": 1.54, "mean_Å": 1.54}, "Si": {"count": 1, "shortest_Å": 2.11, "mean_Å": 2.11}, "W": {"count": 5, "shortest_Å": 2.25, "mean_Å": 2.41}}, "charge_e": -0.14, "volume_Å³": 7.9, "moment_μB": 0.0}, "jump_Å": 2.62, "neighbours_left_behind": 5, "other_atoms_that_moved_over_1_Å": [], "band": [[0.0, 0.0], [1.0, 0.52], [1.5, 0.25], [0.9, 0.69], [1.5, 0.5], [1.7, 0.78], [1.7, 0.58], [2.6, 0.63]], "band's_warnings": ["neb_end_point"], "other_bands'_tops_eV": ["0.98", "0.98", "0.98", "1.15 (unfinished)", "1.41 (unfinished)", "1.49 (unfinished)"], "moved_with_spin": false, "rise_in_the_cell's_pressure_from_start_to_top_GPa": 0.14}, "notes_on_the_results": {"doubts": ["The host settled by 0.6 eV around this guest, so its cell is no longer quite the one that other guests met."]}}, {"cell": 2, "doubts": ["Some of these results are doubtful; see the notes after them."], "solution_energy_eV": {"r²SCAN": 0.01, "PBEsol": -0.2, "RPBE": 0.1}, "barrier_eV": {"r²SCAN": 0.7, "PBEsol": 0.73, "RPBE": 0.62}, "top_over_the_element_eV": {"r²SCAN": 0.71, "PBEsol": 0.54, "RPBE": 0.72}, "end_over_start_eV": {"r²SCAN": 0.69, "PBEsol": 0.71, "RPBE": 0.57}, "log10_of_the_hop's_rate_per_s": {"100 °C": {"r²SCAN": 3.4, "PBEsol": 3.0, "RPBE": 4.5, "spread": 1.5}, "400 °C": {"r²SCAN": 7.9, "PBEsol": 7.7, "RPBE": 8.5, "spread": 0.8}}, "in_r²SCAN": {"start's_distance_from_the_void_Å": 0.2, "at_the_start": {"neighbours": {"Si": {"count": 2, "shortest_Å": 2.19, "mean_Å": 2.2}, "W": {"count": 5, "shortest_Å": 2.36, "mean_Å": 2.48}}, "charge_e": -1.01, "volume_Å³": 11.4, "moment_μB": 0.0, "atoms_near": "Si -0.65 0.59 2.01; Si 0.82 2.04 -0.16; W -0.20 0.42 -2.32; W -1.71 1.78 0.07; W -0.39 -1.98 1.46; W 2.39 0.31 -0.77; W -1.93 -1.53 -0.68; N -0.22 -2.56 -0.56; N 1.39 -0.80 -2.22; N -2.86 0.11 -0.17; W 1.81 -2.20 -0.68; N 2.90 0.90 1.18; N -1.68 -1.06 -2.76; N 1.55 -2.84 1.26; W -2.99 -0.49 1.83"}, "host_atoms_displaced_over_1_Å_at_the_start": {}, "rise_in_the_cell's_pressure_on_insertion_GPa": -0.57, "estimated_change_at_a_relaxed_volume_eV": {"solution_energy": 0.0, "barrier": 0.0}, "at_the_top": {"neighbours": {"Si": {"count": 1, "shortest_Å": 1.94, "mean_Å": 1.94}, "W": {"count": 4, "shortest_Å": 2.17, "mean_Å": 2.33}}, "charge_e": -1.25, "volume_Å³": 12.7, "moment_μB": 0.0, "atoms_near": "Si -0.09 1.13 1.58; W 0.16 -2.01 0.81; W -1.35 -1.19 -1.37; W -1.02 1.98 -0.64; N -2.33 0.48 -0.93; W -2.34 -0.19 1.10; N 0.39 -2.23 -1.27; Si 1.51 2.37 -0.87; W 0.44 0.84 -3.00; W 2.43 -1.89 -1.33; N 2.17 -2.50 0.62; N 1.99 -0.40 -2.75; W 3.12 0.60 -1.37; Si 1.65 -0.10 3.13"}, "moving_most_across_the_top": "the guest", "at_the_end": {"neighbours": {"Si": {"count": 3, "shortest_Å": 2.01, "mean_Å": 2.12}, "W": {"count": 4, "shortest_Å": 2.19, "mean_Å": 2.4}}, "charge_e": -1.48, "volume_Å³": 11.3, "moment_μB": 0.0}, "jump_Å": 3.01, "neighbours_left_behind": 5, "other_atoms_that_moved_over_1_Å": ["Si 1.2"], "band": [[0.0, 0.0], [0.4, 0.3], [1.0, 0.62], [1.2, 0.52], [1.4, 0.47], [1.6, 0.37], [1.6, 0.05], [2.0, 0.25], [2.6, 0.53], [3.0, 0.43]], "band's_warnings": ["neb_end_point"], "other_bands'_tops_eV": ["0.86", "1.28", "0.99 (unfinished)", "0.99 (unfinished)", "1.15 (unfinished)"], "moved_with_spin": false, "rise_in_the_cell's_pressure_from_start_to_top_GPa": 0.74}, "notes_on_the_results": {"doubts": ["The end lies under 0.05 eV below the top, on the band or in the single points, so the guest may fall straight back."]}}, {"cell": 2, "solution_energy_eV": {"r²SCAN": 0.66, "PBEsol": 0.58, "RPBE": 0.66}, "barrier_eV": {"r²SCAN": 0.86, "PBEsol": 0.75, "RPBE": 0.92}, "top_over_the_element_eV": {"r²SCAN": 1.52, "PBEsol": 1.33, "RPBE": 1.58}, "end_over_start_eV": {"r²SCAN": 0.7, "PBEsol": 0.82, "RPBE": 0.73}, "log10_of_the_hop's_rate_per_s": {"100 °C": {"r²SCAN": 1.3, "PBEsol": 2.8, "RPBE": 0.5, "spread": 2.3}, "400 °C": {"r²SCAN": 6.7, "PBEsol": 7.5, "RPBE": 6.3, "spread": 1.2}}, "in_r²SCAN": {"start's_distance_from_the_void_Å": 2.7, "at_the_start": {"neighbours": {"N": {"count": 2, "shortest_Å": 1.45, "mean_Å": 1.48}, "W": {"count": 4, "shortest_Å": 2.24, "mean_Å": 2.39}}, "charge_e": 1.06, "volume_Å³": 4.8, "moment_μB": 0.0, "atoms_near": "N -0.24 -0.58 1.31; N -0.36 -0.73 -1.27; W -1.21 1.05 -1.57; W 0.61 2.30 0.12; W 2.37 -0.03 0.42; W -2.14 0.68 1.19; N -1.65 2.21 0.00; N -2.58 -1.39 0.36; W -1.06 -2.44 1.41; Si 2.20 1.31 -1.74; N 2.39 -1.90 1.02; W 0.47 -2.35 -2.15; W -2.26 -1.77 -1.74; W -0.33 -0.59 3.32"}, "host_atoms_displaced_over_1_Å_at_the_start": {"W": 1}, "rise_in_the_cell's_pressure_on_insertion_GPa": 0.83, "estimated_change_at_a_relaxed_volume_eV": {"solution_energy": -0.01, "barrier": 0.01}, "at_the_top": {"neighbours": {"N": {"count": 2, "shortest_Å": 1.47, "mean_Å": 1.71}, "W": {"count": 5, "shortest_Å": 2.25, "mean_Å": 2.48}}, "charge_e": 0.65, "volume_Å³": 6.5, "moment_μB": 0.0, "atoms_near": "N -0.36 0.86 1.14; N -1.03 0.57 -1.55; W -0.03 -1.11 -1.96; W -1.40 -1.00 1.63; W 1.79 1.41 0.70; N 2.13 -0.57 1.32; W 2.43 -0.74 -0.74; W 1.00 -2.32 1.05; N -2.93 -0.01 0.45; N 1.73 -0.15 -2.53; W -1.21 -2.91 -0.44; W -1.63 2.44 -1.56; W -2.47 1.78 1.46; W -2.90 -0.44 -1.68; Si 1.71 2.61 -1.52"}, "moving_most_across_the_top": "the guest", "at_the_end": {"neighbours": {"N": {"count": 2, "shortest_Å": 1.47, "mean_Å": 1.48}, "W": {"count": 5, "shortest_Å": 2.13, "mean_Å": 2.36}}, "charge_e": 1.06, "volume_Å³": 4.8, "moment_μB": 0.0}, "jump_Å": 2.3, "neighbours_left_behind": 4, "other_atoms_that_moved_over_1_Å": [], "band": [[0.0, 0.0], [0.4, 0.1], [1.0, 0.41], [1.4, 0.77], [1.7, 0.61], [1.8, 0.31], [2.0, 0.61], [2.3, 0.46]], "band's_warnings": ["neb_end_point"], "other_bands'_tops_eV": ["0.77", "0.77", "0.80", "1.03 (unfinished)", "1.11 (unfinished)"], "moved_with_spin": false, "rise_in_the_cell's_pressure_from_start_to_top_GPa": -0.79}}, {"cell": 3, "solution_energy_eV": {"r²SCAN": 0.53, "PBEsol": 0.28, "RPBE": 0.65}, "barrier_eV": {"r²SCAN": 0.79, "PBEsol": 0.62, "RPBE": 0.61}, "top_over_the_element_eV": {"r²SCAN": 1.32, "PBEsol": 0.9, "RPBE": 1.26}, "end_over_start_eV": {"r²SCAN": 0.27, "PBEsol": 0.27, "RPBE": 0.12}, "log10_of_the_hop's_rate_per_s": {"100 °C": {"r²SCAN": 2.3, "PBEsol": 4.5, "RPBE": 4.6, "spread": 2.3}, "400 °C": {"r²SCAN": 7.3, "PBEsol": 8.5, "RPBE": 8.6, "spread": 1.3}}, "in_r²SCAN": {"start's_distance_from_the_void_Å": 1.0, "at_the_start": {"neighbours": {"W": {"count": 6, "shortest_Å": 2.05, "mean_Å": 2.45}}, "charge_e": -0.69, "volume_Å³": 10.5, "moment_μB": 0.0, "atoms_near": "W 0.34 1.98 -0.39; W -0.07 -2.01 -0.68; W -1.22 0.21 -2.11; W 2.20 -0.38 -1.09; N 0.60 -0.78 -2.36; Si -1.12 1.79 1.58; W -0.87 -1.33 2.20; N 0.55 -2.33 1.31; W 2.36 1.21 1.17; N 2.71 -0.82 0.90; N -0.13 1.92 -2.39; N -1.32 0.51 2.74; Si -2.50 -1.77 0.45; Si -2.45 1.85 -0.49; N 1.40 1.02 2.93; Si 1.91 -1.62 2.32"}, "host_atoms_displaced_over_1_Å_at_the_start": {"N": 2}, "rise_in_the_cell's_pressure_on_insertion_GPa": -0.38, "estimated_change_at_a_relaxed_volume_eV": {"solution_energy": 0.0, "barrier": 0.0}, "at_the_top": {"neighbours": {"N": {"count": 1, "shortest_Å": 1.94, "mean_Å": 1.94}, "W": {"count": 4, "shortest_Å": 2.13, "mean_Å": 2.25}}, "charge_e": -0.36, "volume_Å³": 9.4, "moment_μB": 0.0, "atoms_near": "N 0.06 -1.61 1.07; W -0.26 2.05 -0.50; W -0.58 -1.88 -0.87; W 1.86 -0.50 -1.31; W 1.82 1.19 1.00; N 2.35 -0.72 0.69; N 0.11 -0.72 -2.52; Si -1.69 1.79 1.49; W -1.69 0.30 -2.36; N 0.89 1.00 2.75; N -1.88 0.36 2.47; W -1.45 -1.54 2.31; Si 1.14 -1.57 2.54; N -0.57 2.09 -2.57; Si -2.95 1.86 -0.60"}, "moving_most_across_the_top": "N, 1.9 Å from the guest", "at_the_end": {"neighbours": {"N": {"count": 2, "shortest_Å": 1.42, "mean_Å": 1.46}, "W": {"count": 4, "shortest_Å": 2.21, "mean_Å": 2.32}}, "charge_e": 1.02, "volume_Å³": 4.8, "moment_μB": 0.0}, "jump_Å": 2.48, "neighbours_left_behind": 4, "other_atoms_that_moved_over_1_Å": [], "band": [[0.0, 0.0], [0.1, 0.17], [0.3, 0.13], [0.4, 0.06], [0.6, 0.7], [0.7, 0.28], [1.1, 0.44], [1.5, 0.28], [1.6, 0.36], [1.9, 0.7], [2.5, 0.23]], "other_bands'_tops_eV": ["0.83", "0.83", "1.15 (unfinished)", "1.16 (unfinished)", "1.21 (unfinished)"], "moved_with_spin": false, "rise_in_the_cell's_pressure_from_start_to_top_GPa": 0.48}}, {"cell": 3, "solution_energy_eV": {"r²SCAN": -0.82, "PBEsol": -0.91, "RPBE": -0.67}, "barrier_eV": {"r²SCAN": 1.95, "PBEsol": 1.87, "RPBE": 1.71}, "top_over_the_element_eV": {"r²SCAN": 1.13, "PBEsol": 0.96, "RPBE": 1.04}, "end_over_start_eV": {"r²SCAN": 1.83, "PBEsol": 1.83, "RPBE": 1.65}, "log10_of_the_hop's_rate_per_s": {"100 °C": {"r²SCAN": -13.4, "PBEsol": -12.4, "RPBE": -10.2, "spread": 3.2}, "400 °C": {"r²SCAN": -1.4, "PBEsol": -0.9, "RPBE": 0.4, "spread": 1.8}}, "in_r²SCAN": {"start's_distance_from_the_void_Å": 2.0, "at_the_start": {"neighbours": {"Si": {"count": 1, "shortest_Å": 2.03, "mean_Å": 2.03}, "W": {"count": 6, "shortest_Å": 2.19, "mean_Å": 2.3}}, "charge_e": -1.42, "volume_Å³": 10.6, "moment_μB": 0.0, "atoms_near": "Si -0.33 -0.80 1.83; W 1.35 0.57 -1.64; W -1.21 -0.07 -1.91; W 0.00 -2.25 -0.35; W -1.29 1.88 0.02; W 1.15 1.66 1.11; W 2.11 -0.94 0.93; N -2.46 1.25 1.61; N -1.86 -3.02 -0.04"}, "host_atoms_displaced_over_1_Å_at_the_start": {}, "rise_in_the_cell's_pressure_on_insertion_GPa": 0.51, "estimated_change_at_a_relaxed_volume_eV": {"solution_energy": -0.01, "barrier": -0.01}, "at_the_top": {"neighbours": {"N": {"count": 1, "shortest_Å": 2.0, "mean_Å": 2.0}, "Si": {"count": 1, "shortest_Å": 2.06, "mean_Å": 2.06}, "W": {"count": 4, "shortest_Å": 2.21, "mean_Å": 2.33}}, "charge_e": -0.84, "volume_Å³": 10.1, "moment_μB": 0.0, "atoms_near": "N -0.29 1.66 1.08; Si 1.92 -0.27 0.70; W 0.80 1.96 -0.61; W -1.76 0.50 -1.25; W -1.47 0.10 1.74; W 0.33 -2.37 1.06; N -1.98 -1.50 -1.30; Si -2.12 -1.90 0.40; N 0.23 -2.72 -0.94; W 0.72 0.25 -2.82; W 1.12 1.78 2.48; W 2.16 -2.12 -1.21; W -0.58 -2.03 -2.65; W 1.05 -0.80 3.29"}, "moving_most_across_the_top": "the guest", "at_the_end": {"neighbours": {"N": {"count": 1, "shortest_Å": 1.61, "mean_Å": 1.61}, "Si": {"count": 1, "shortest_Å": 2.09, "mean_Å": 2.09}, "W": {"count": 4, "shortest_Å": 2.15, "mean_Å": 2.35}}, "charge_e": -0.39, "volume_Å³": 9.1, "moment_μB": 0.0}, "jump_Å": 2.41, "neighbours_left_behind": 5, "other_atoms_that_moved_over_1_Å": [], "band": [[0.0, 0.0], [0.2, 0.23], [0.9, 1.01], [1.5, 1.07], [1.7, 1.38], [1.9, 1.52], [2.3, 1.97], [2.4, 1.83]], "other_bands'_tops_eV": ["2.28", "2.46", "2.26 (unfinished)", "2.71 (unfinished)"], "proposed_paths_that_gave_no_band": 1, "moved_with_spin": false, "rise_in_the_cell's_pressure_from_start_to_top_GPa": 0.36}}], "run_times": ["a search for paths on the learned potential PET-MAD-S 1.6 (111 atoms): 4,447 s on 16 vCPUs (AMD EPYC).", "r²SCAN relaxations and elastic bands in our DFT code, for a guest in a void, 15 runs (111 atoms): 54 to 158 s each on one H100.", "searches for saddles and their ends with a learned potential, and not DFT, 8 runs (111 atoms): 92 to 170 s each on one shared H100.", "searches for lower electronic states, and single points in r²SCAN, PBEsol and RPBE, in our DFT code, 8 runs (110 to 111 atoms): 28 to 121 s each on one H100.", "a search for paths on the learned potential PET-MAD-S 1.6 (111 atoms): 1,673 s on 4 vCPUs (AMD EPYC).", "r²SCAN relaxation of an element's crystal in our DFT code (12 atoms): 8 s on 8 vCPUs (AMD EPYC).", "PBEsol relaxation of an element's crystal in our DFT code (12 atoms): 7 s on 8 vCPUs (AMD EPYC).", "RPBE relaxation of an element's crystal in our DFT code (12 atoms): 7 s on 8 vCPUs (AMD EPYC).", "searches for lower electronic states, and single points in r²SCAN, PBEsol and RPBE, in our DFT code, 3 runs (110 atoms): 29 to 40 s each on one H200."]}